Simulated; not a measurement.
{"formula": "CsGaH4", "space_group": "P4_2/nmc", "property": "orbital make-up of the electronic states", "method": {"name": "r²SCAN, with Löwdin's projections of the states", "program": "our DFT code", "known_error": "In our tests on 61 crystals, our DFT code and VASP agreed within 0.05 eV on a centre and 1 point on a share nine times in ten, but another choice of orbitals often changes a share by 10 to 60% of itself, and typically moves a centre by 0.1 eV, or by 0.3 for an early metal's d and 0.7 for a metal's p."}, "notes": ["Our DFT code projects the states on free atoms' orbitals, made orthogonal by Löwdin's method, and our own script averages over energy, so counts and shares are approximate.", "A shell's centre is the mean energy of the middle 80% of its filled states, over all its element's atoms, and its marks are the means around their 10% and 90% points. Its count includes its share of the bonds, so a formally empty shell has one too.", "Energies are from the valence-band top, and states are counted down to −12 eV, or −17 for Cs 5p, Ga 4s and Ga 4p. A shell may have gaps between its marks, so its centre is a mean and needn't be a level. Weight in a distant band can pull a mark far out, and the centre too.", "The shares of the highest filled and the lowest empty state are means over any states that are degenerate with them. Those within 0.3 eV can differ, since a flatter band nearby can outweigh that state.", "The empty d shell of Cs isn't projected on, so the other atoms' shares take in part of that weight.", "These states are calculated without spin–orbit coupling, which would split Cs 5p.", "The remaining notes are on the crystal's structure and ground state.", "The gap in r²SCAN is typically 20 to 30% too narrow, by our tests."], "caution": "Some of these results are doubtful; see the notes after them.", "structure": {"origin_choice": 2, "cell": {"a": 5.567, "c": 7.794}, "sites": [["Cs", "2a", 0.75, 0.25, 0.75], ["Ga", "2b", 0.75, 0.25, 0.25], ["H", "8g", 0.25, 0.5173, 0.6324]], "relaxed_in": "r²SCAN", "starting_structure": "a calculated one from the Materials Project"}, "values": {"filled_shells": {"Cs 5p": {"electrons_per_atom": 6.0, "centre_eV": -6.33, "lower_mark_eV": -6.6, "upper_mark_eV": -5.7}, "Ga 4s": {"electrons_per_atom": 0.9, "centre_eV": -4.98, "lower_mark_eV": -6.3, "upper_mark_eV": -4.7}, "Ga 4p": {"electrons_per_atom": 2.2, "centre_eV": -0.49, "lower_mark_eV": -1.7, "upper_mark_eV": -0.2}, "H 1s": {"electrons_per_atom": 1.2, "centre_eV": -1.23, "lower_mark_eV": -5.4, "upper_mark_eV": -0.2}}, "shares_within_0.3_eV_of_the_valence_band_top_percent": {"H 1s": 62, "Ga 4p": 35, "the rest": 3}, "shares_within_0.3_eV_of_the_conduction_band_bottom_percent": {"Ga 4p": 37, "H 1s": 18, "Ga 4s": 4, "the rest": 41}, "shares_of_the_highest_filled_state_percent": {"H 1s": 63, "Ga 4p": 35, "the rest": 2}, "shares_of_the_lowest_empty_state_percent": {"Ga 4p": 32, "H 1s": 18, "Ga 4s": 9, "the rest": 40}}, "ground_state": {"method": "r²SCAN", "program": "our DFT code", "energy_above_hull_meV_per_atom": 0, "magnetic_order": "none"}, "notes_on_the_results": {"notes": ["The highest energy at which Cs 5p holds most of the states is −6.20 eV, and the next band begins 0.85 eV above that.", "The rest of the states lies in shells that aren't named, such as most elements' outer s, or in no orbital, as between the atoms. At the conduction-band bottom it is so large that the named shells are a poor description. Most metals' empty p shells aren't projected on, so their neighbours' counts and shares take in part of that weight."]}, "run_times": {"this_property": ["Our DFT code, r²SCAN single point with density of states (12 atoms, 100 k-points, 700-point k-mesh for the density of states): 16 s on 16 vCPUs (Intel Xeon)."]}}